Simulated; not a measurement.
{"formula": "Pd3Zn3Al", "space_group": "R-3m", "property": "optical response and colour of a metal", "method": {"name": "r²SCAN", "program": "dft", "known_error": "In our tests on 21 metals, its reflectance near 633 nm missed the measured one by 4 percentage points in the median, but by 19 to 28 in copper, TiN and AuAl₂, and in an earlier test by 38 in VN."}, "notes": ["The spectrum is that of independent particles, without local fields or spin–orbit coupling. The free electrons' damping isn't calculated, but taken as 0.1 eV. The transitions between bands are smeared by 0.1 eV, and their lifetimes, which would smooth peaks and dips, are left out.", "A reflectance is a flat surface's at normal incidence, and the colour is that of its mirror reflection in daylight. They and ε are means over polarisations. The film is free-standing and has that mean ε, and the sunlight is AM1.5G. The sphere is far smaller than the wavelength, and a value for a range is a mean over photon energy.", "The lowest plasmon is taken as the first energy at which ε₁ rises through zero with an ε₂ under 2, or under 5 if that zero is sharp. The strongest peak of energy loss can lie far higher. Over 8 eV ε₁ often grazes zero, so the plasmon can be many eV wide, and another zero could have counted. Its energy hasn't been tested against measurement."], "structure": {"cell": {"a": 8.45, "c": 5.219}, "sites": [["Pd", "9d", 0.5, 0, 0.5], ["Zn", "9e", 0.5, 0, 0], ["Al", "3a", 0, 0, 0]], "relaxed_in": "r²SCAN", "starting_structure": "a calculated one from the Alexandria database"}, "values": {"unscreened_plasma_energy_of_free_electrons_eV": 4.99, "least_unscreened_plasma_energy_over_polarisations_eV": 4.9, "polarisation_of_plasmon_and_onset": "none, as they are those of the mean ε", "lowest_plasmon_eV": 12.85, "interband_onset_eV": null, "reflectance_percent": {"450 nm": 49, "550 nm": 75, "633 nm": 80, "650 nm": 80}, "permittivity_at_633_nm": {"ε1": -15, "ε2": 8.1}, "interband_ε2": {"0.5 eV": 141, "0.75 eV": 108, "1 eV": 38, "1.25 eV": 23, "1.5 eV": 15, "2 eV": 7.3, "3 eV": 5.1, "5 eV": 5.5}, "plasmonic_quality_−ε1/ε2_at_633_nm": 1.8, "colour_CIELAB": {"L*": 89, "a*": -3, "b*": 21, "C*": 21}, "sunlight_absorbed_by_an_opaque_piece_percent": 25, "daylight_through_a_10_nm_film_percent": 46, "width_of_hyperbolic_range_eV": 0.0, "absorption_of_a_small_sphere_in_water_um2_per_um3": {"400 to 700 nm": 35, "700 to 1350 nm": 2.6}, "mean_interband_ε2_from_800_to_2500_nm": 61}, "ground_state": {"method": "r²SCAN", "program": "dft", "energy_above_hull_meV_per_atom": 83, "magnetic_order": "none"}, "notes_on_the_results": {"notes": ["The free electrons' plasma energy is 4.99 eV (4.9 across c and 5.2 along c). The mean ε₁ first rises through zero at 3.37 eV, but with an ε₂ of 5.6 that is too damped to count as a plasmon. The lowest zero that is sharp, or has little loss, is the plasmon at 12.85 eV.", "Up to 8 eV, the mean ε₂ of the transitions between bands has a local peak of 7.0 at 3.8 eV. It is already over 1 at 0.3 eV, the lowest energy that is looked at, so no onset is given. A clear window, in which it stays under 1 just above the plasmon, is looked for only where the plasmon lies under 5 eV.", "Between 0.5 and 5 eV, a small sphere of it in water absorbs with its most prominent peak at 2.91 eV, where its cross-section for each volume is 56 μm² per μm³ and ε is −2.5 + 5.2i for the polarisation that absorbs most. By 5 eV that cross-section has risen further, to 70. The sphere's plasmon needs ε₁ near −3.5 and a small ε₂.", "From 6.22 eV to 6.89 eV, ε₁ is negative for one polarisation and positive for another, and that is the widest of several such stretches. But to count as hyperbolic it has to be larger in size than ε₂ in both, and no such range is 0.05 eV wide. Within that stretch it comes nearest at 6.44 eV, where ε is −0.52 + 4.1i across c and 0.50 + 4.3i along c."]}, "run_times": {"this_property": ["r²SCAN single point with independent-particle optics (7 atoms, 500 k-points, 98 bands, k·p interpolation between the k-points): 62 s on 4 vCPUs (Intel Xeon)."]}}